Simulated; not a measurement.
{"formula": "Cr2PdPt6", "space_group": "C2/m", "property": "altermagnetism and spin splitting", "method": {"name": "r²SCAN", "program": "dft", "known_error": "Its classing of a given order agreed with a second analysis for all 137 antiferromagnets in our tests, so it is as sure as the calculated order and structure."}, "notes": ["In the calculated order, spins are opposed in all of the Cr–Cr pairs at 2.77 Å and in none at 3.86 Å. The real crystal's pattern can be another.", "The values leave out spin–orbit coupling.", "The remaining notes are on the crystal's structure and ground state.", "r²SCAN puts the magnetic metals Cr, Fe and Co too low in energy beside many of their compounds, so one that has been made can seem unstable, most of all where that element is among its competing phases.", "r²SCAN can give a metal moments that are too large, or that the real one lacks, and can choose the wrong order."], "structure": {"cell": {"a": 11.774, "b": 3.855, "c": 6.212, "beta": 108.64}, "sites": [["Cr", "4i", 0.4431, 0, 0.6637], ["Pd", "2a", 0, 0, 0], ["Pt", "4i", 0.1049, 0, 0.6646], ["Pt", "4i", 0.2186, 0, 0.3377], ["Pt", "4i", 0.3328, 0, 0.9955]], "relaxed_in": "r²SCAN", "starting_structure": "a calculated one from the Alexandria database"}, "values": {"is_altermagnet": false, "largest_spin_moment_within_a_sphere_μB": 3.05}, "ground_state": {"method": "r²SCAN", "program": "dft", "energy_above_hull_meV_per_atom": 40, "magnetic_order": "antiferromagnetic"}, "notes_on_the_results": {"notes": ["It isn't an altermagnet, since a translation takes one spin's atoms to the other's, which makes the two spins' bands the same at every k-point. None of the orders that were searched is one."]}}